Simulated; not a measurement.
{"material": "amorphous SiO₂/largely crystalline HfO₂ with an oxide layer of 50% Al and 50% Ca, at 3.6×10¹⁴ cations/cm²", "family": "thinner and thicker dipole layers between amorphous silica and largely crystalline hafnia", "design": {"dopant": "Al", "codopant": "Ca", "share": 50, "cations": 4}, "added_cations_1e14_per_cm2": {"Al": 1.81, "Ca": 1.81}, "method": "Learned potentials made this structure. NEP89 quenched the two films, and PET-MAD relaxed them, and then, with every mass set to 25 u, melted the middle of the stack at 5000 K, held it at 3200 K for 4.5 ps, cooled it to 1400 K in 9 ps and then to 100 K, and relaxed it. r²SCAN at 500 eV (PAW, Γ point, dipole correction) then relaxed it for up to 12 steps, towards 0.12 eV/Å. Atoms tagged 0 stayed where the potentials put them, and those tagged 2 moved as one body. The undoped stacks' and crystalline oxides' values were calculated beforehand in the DFT code, with the same PAW files. A threshold shift is the vacuum step of a blank, which is the same stack with a layer of HfO₂, less this stack's. The blank's layer has as many cations as this one. What HSE06 adds to the blank is taken from a blank with eight. No cell was tested for whether bonds still join the silica to the hafnia.", "check_against_measurements": "At this dose the method failed its check. With La, Al and Y, mean shifts from the blank were 0.165 V off, where predicting no shift gives 0.166, though the three came out in the measured order. From the stack with no layer, which wasn't the check's zero, they were 0.05 V off. The measured values were interpolated or scaled from other doses, and the other elements and quantities are unchecked at this one. Measured with Al alone, in other stacks: +40 mV for each 10¹⁴/cm² (Suarez-Segovia et al., IEEE Electron Device Letters), and +0.12 V for 0.56 nm of its oxide (Zheng et al., IEEE Transactions on Electron Devices, 2022). No measured shift was compared for Ca.", "limits": "There is no silicon channel, gate metal or fixed charge, and the layer was put at the interface by hand. The potentials have no explicit long-range electrostatics. PET-MAD's energies favour large dipoles more than r²SCAN's do, so it probably exaggerates differences between layers. The slab's free faces can set its gap. The melt's height is fixed by an assumed volume for each oxide, which the added thickness mostly repeats.", "note": "This is one small glass. Its step scatters from glass to glass by 0.6 to 1.2 V, depending on the layer, so only the mean of many is a prediction. A state's shares are as the DFT code divides it among the atoms, and another division would give other shares.", "zero_of_the_shifts": "The blank only adds HfO₂ to HfO₂, which should shift nothing, yet its vacuum step lies 0.21 ± 0.05 V from that of the stack with no layer, for an unknown cause. So the zero of these shifts is unsure by about that much, and those from the blank were mostly more negative than the measured ones.", "threshold_shift_of_all_cells_V": {"mean": -0.305, "standard_error": 0.076, "cells": 128, "mean_from_the_stack_with_no_layer": -0.091}, "r2SCAN": {"vacuum_step_hafnia_less_silica_eV": -2.679, "slab_gap_eV": 3.055, "highest_filled_state_shares": {"O": 0.94, "Si": 0.04, "Hf": 0.0, "Ca": 0.02, "Al": 0.0}, "lowest_empty_state_shares": {"O": 0.4, "Si": 0.0, "Hf": 0.6, "Ca": 0.0, "Al": 0.0}, "threshold_shift_V": 0.841, "largest_force_left_eV_per_angstrom": 0.089, "dopants": {"Al": {"effective_coordination_number": 4.2, "oxygen_bond_angstrom": 1.812, "share_of_its_oxygens_on_Si": 0.11, "share_of_its_oxygens_on_Hf": 0.89}, "Ca": {"effective_coordination_number": 3.62, "oxygen_bond_angstrom": 2.273, "share_of_its_oxygens_on_Si": 0.38, "share_of_its_oxygens_on_Hf": 0.88}}, "Si_O_Si_bridges": 43, "oxygens_on_one_Si": 10, "O_O_bonds": 0}, "structure_from_the_learned_potentials": {"cell_angstrom": [10.5, 10.5, 28.0], "elements": "O Si Si O O Si Si O O Si O O O O O O Si Si O O O O O Si O O O O O Si O O Si Si Si O O O O O Si O Si O O Si O Si O O O O O O Si Si Si O Si O Si O O O O O Si Si Si O O O O O O O Hf O O Hf Hf O Hf O Hf O O Hf O O O Hf O O Hf O Hf O O Hf O O O O Hf O O O Hf Hf O O O Hf O Hf O Hf O O O Hf O Hf O Hf O O O Hf O O Hf O O Hf O Hf O O O Hf O O O O Ca O O O Al Ca Al", "tags": "011101101001001000001100111100000101100011010011010001100011010011011000122121121211212112122221111211222212211222212111211221121211122122112122111111111", "positions_angstrom": [[3.617, 1.126, 7.597], [9.123, 10.365, 11.9], [7.853, 1.172, 13.992], [8.925, 1.028, 10.717], [2.63, 7.328, 5.77], [7.075, 5.556, 11.805], [2.973, 1.78, 11.756], [6.095, 4.151, 6.008], [4.21, 2.907, 18.186], [1.507, 3.139, 6.393], [9.418, 0.23, 6.224], [2.0, 8.636, 10.091], [2.141, 4.634, 6.154], [0.182, 6.115, 6.216], [6.17, 2.706, 10.309], [10.441, 2.784, 6.061], [6.279, 2.517, 6.198], [1.749, 6.162, 6.546], [7.219, 9.412, 7.076], [8.988, 1.961, 8.147], [2.35, 0.238, 11.816], [0.002, 9.593, 11.56], [2.459, 2.173, 5.496], [8.832, 9.543, 7.177], [6.446, 4.159, 12.378], [4.615, 8.036, 11.419], [0.294, 6.724, 11.124], [4.137, 5.808, 12.989], [9.32, 8.074, 6.781], [2.61, 7.685, 8.866], [4.846, 8.746, 6.537], [6.202, 2.205, 7.797], [6.778, 5.261, 6.998], [0.907, 6.838, 12.634], [9.443, 6.507, 7.152], [7.884, 9.366, 12.172], [6.927, 1.658, 12.759], [1.699, 2.822, 7.988], [9.465, 6.393, 8.784], [7.808, 2.2, 5.746], [1.349, 10.002, 10.726], [6.143, 6.143, 10.616], [3.26, 8.761, 6.314], [0.102, 4.26, 10.137], [5.09, 1.649, 5.481], [9.194, 1.832, 6.522], [3.0, 1.854, 10.143], [3.99, 7.427, 12.824], [9.324, 9.931, 8.676], [8.555, 5.338, 11.18], [3.969, 6.852, 9.18], [2.619, 8.9, 7.792], [6.53, 4.688, 8.498], [0.75, 0.656, 9.657], [5.983, 2.667, 11.918], [3.077, 2.262, 8.624], [6.088, 8.315, 7.443], [6.265, 6.781, 6.953], [9.892, 5.67, 10.216], [9.28, 0.8, 13.254], [3.602, 1.123, 5.966], [4.504, 2.092, 12.253], [8.343, 5.433, 6.653], [1.749, 6.509, 8.154], [7.168, 6.6, 13.025], [2.355, 7.65, 12.777], [5.746, 3.326, 8.875], [9.655, 0.892, 9.26], [5.22, 7.342, 10.102], [5.972, 8.356, 9.076], [3.092, 10.142, 5.464], [4.138, 3.494, 8.724], [6.22, 7.778, 16.778], [0.17, 7.904, 20.513], [0.218, 9.655, 22.468], [8.578, 8.302, 17.902], [1.584, 9.653, 20.993], [0.506, 7.965, 16.466], [6.11, 9.614, 18.66], [6.833, 2.646, 21.011], [10.467, 7.824, 18.385], [5.422, 0.901, 20.523], [7.801, 2.466, 16.989], [6.674, 2.582, 18.89], [9.425, 4.397, 22.103], [0.907, 9.665, 18.74], [8.277, 9.651, 22.533], [0.221, 4.462, 18.403], [6.973, 4.42, 16.974], [7.944, 4.396, 20.725], [10.396, 7.578, 13.632], [6.833, 6.147, 21.011], [3.02, 9.651, 22.527], [8.279, 6.15, 22.533], [1.584, 2.652, 20.99], [6.566, 6.202, 18.904], [5.044, 7.689, 18.363], [1.733, 4.42, 17.139], [6.367, 0.992, 16.836], [6.836, 9.648, 21.007], [9.347, 5.969, 18.508], [2.769, 6.048, 15.464], [5.463, 2.646, 22.484], [5.418, 4.396, 20.525], [1.583, 6.153, 20.993], [2.699, 7.903, 20.709], [4.172, 5.73, 18.056], [7.948, 7.898, 20.72], [9.423, 7.899, 22.103], [5.556, 4.382, 18.443], [1.1, 5.28, 13.16], [5.419, 7.892, 20.524], [8.278, 2.646, 22.536], [9.425, 0.9, 22.102], [5.464, 6.145, 22.484], [0.068, 1.019, 18.289], [0.168, 4.402, 20.512], [5.158, 1.019, 18.395], [7.243, 10.328, 14.728], [9.486, 2.932, 17.956], [0.22, 2.652, 22.469], [2.62, 2.513, 16.939], [1.109, 1.15, 16.635], [4.166, 4.4, 22.105], [5.463, 9.649, 22.474], [2.843, 4.722, 14.051], [3.265, 3.138, 15.233], [2.702, 0.901, 20.707], [8.802, 0.497, 17.421], [4.166, 7.899, 22.105], [3.562, 0.586, 17.383], [3.271, 7.944, 17.56], [7.414, 9.597, 16.796], [2.698, 4.405, 20.709], [0.219, 6.15, 22.47], [6.958, 8.422, 13.676], [0.172, 0.906, 20.511], [4.168, 0.899, 22.104], [8.225, 8.109, 15.348], [1.352, 2.593, 18.901], [7.95, 0.899, 20.716], [7.878, 6.384, 17.095], [3.021, 2.652, 22.52], [3.021, 6.154, 22.524], [4.94, 8.268, 13.873], [1.414, 6.289, 18.776], [2.211, 9.53, 16.447], [2.097, 2.848, 12.563], [8.145, 2.339, 15.058], [9.312, 5.802, 15.901], [9.884, 7.314, 15.226], [0.011, 3.384, 12.076], [2.636, 6.153, 17.217]]}, "structure_after_r2SCAN": {"cell_angstrom": [10.5, 10.5, 28.0], "elements": "O Si Si O O Si Si O O Si O O O O O O Si Si O O O O O Si O O O O O Si O O Si Si Si O O O O O Si O Si O O Si O Si O O O O O O Si Si Si O Si O Si O O O O O Si Si Si O O O O O O O Hf O O Hf Hf O Hf O Hf O O Hf O O O Hf O O Hf O Hf O O Hf O O O O Hf O O O Hf Hf O O O Hf O Hf O Hf O O O Hf O Hf O Hf O O O Hf O O Hf O O Hf O Hf O O O Hf O O O O Ca O O O Al Ca Al", "tags": "011101101001001000001100111100000101100011010011010001100011010011011000122121121211212112122221111211222212211222212111211221121211122122112122111111111", "positions_angstrom": [[3.617, 1.126, 7.597], [9.074, 10.343, 11.867], [7.69, 1.122, 13.904], [8.938, 1.045, 10.717], [2.63, 7.328, 5.77], [7.062, 5.518, 11.771], [2.896, 1.796, 11.737], [6.095, 4.151, 6.008], [3.697, 2.9, 18.056], [1.507, 3.139, 6.393], [9.418, 0.23, 6.224], [1.994, 8.631, 10.097], [2.141, 4.634, 6.154], [0.182, 6.115, 6.216], [6.13, 2.707, 10.308], [10.441, 2.784, 6.061], [6.279, 2.517, 6.198], [1.749, 6.162, 6.546], [7.219, 9.412, 7.076], [8.988, 1.961, 8.147], [2.338, 0.231, 11.83], [-0.013, 9.604, 11.59], [2.459, 2.173, 5.496], [8.832, 9.543, 7.177], [6.421, 4.144, 12.386], [4.614, 7.996, 11.428], [0.204, 6.754, 11.057], [3.997, 5.751, 12.902], [9.32, 8.074, 6.781], [2.61, 7.685, 8.866], [4.846, 8.746, 6.537], [6.202, 2.205, 7.797], [6.778, 5.261, 6.998], [0.766, 6.818, 12.576], [9.443, 6.507, 7.152], [7.818, 9.35, 12.065], [6.809, 1.586, 12.644], [1.699, 2.822, 7.988], [9.465, 6.393, 8.784], [7.808, 2.2, 5.746], [1.334, 9.993, 10.734], [6.136, 6.116, 10.586], [3.26, 8.761, 6.314], [0.095, 4.247, 10.084], [5.09, 1.649, 5.481], [9.194, 1.832, 6.522], [2.998, 1.826, 10.136], [3.854, 7.369, 12.776], [9.324, 9.931, 8.676], [8.54, 5.249, 11.161], [3.969, 6.852, 9.18], [2.619, 8.9, 7.792], [6.53, 4.688, 8.498], [0.747, 0.646, 9.665], [5.897, 2.684, 11.898], [3.077, 2.262, 8.624], [6.088, 8.315, 7.443], [6.265, 6.781, 6.953], [9.867, 5.641, 10.178], [9.155, 0.742, 13.26], [3.602, 1.123, 5.966], [4.393, 2.217, 12.282], [8.343, 5.433, 6.653], [1.749, 6.509, 8.154], [7.138, 6.586, 12.969], [2.224, 7.614, 12.715], [5.746, 3.326, 8.875], [9.658, 0.893, 9.249], [5.223, 7.329, 10.086], [5.972, 8.356, 9.076], [3.092, 10.142, 5.464], [4.138, 3.494, 8.724], [5.783, 7.781, 16.617], [-0.389, 7.909, 20.33], [-0.34, 9.66, 22.285], [8.123, 8.311, 17.742], [1.026, 9.659, 20.81], [0.117, 7.866, 16.338], [5.618, 9.619, 18.498], [6.274, 2.652, 20.828], [9.989, 7.832, 18.229], [4.863, 0.907, 20.34], [7.302, 2.468, 16.831], [6.154, 2.586, 18.709], [8.866, 4.403, 21.92], [0.408, 9.676, 18.58], [7.718, 9.656, 22.35], [-0.3, 4.481, 18.188], [6.476, 4.418, 16.792], [7.386, 4.402, 20.542], [10.212, 7.512, 13.568], [6.274, 6.153, 20.828], [2.461, 9.657, 22.344], [7.72, 6.156, 22.35], [1.025, 2.658, 20.807], [6.06, 6.198, 18.721], [4.562, 7.69, 18.166], [1.23, 4.437, 16.941], [5.873, 0.985, 16.628], [6.278, 9.654, 20.824], [8.837, 5.99, 18.375], [2.458, 5.979, 15.296], [4.904, 2.652, 22.3], [4.859, 4.402, 20.342], [1.024, 6.159, 20.81], [2.14, 7.909, 20.526], [3.662, 5.743, 17.904], [7.389, 7.904, 20.536], [8.864, 7.905, 21.92], [5.039, 4.388, 18.252], [0.921, 5.239, 13.037], [4.86, 7.898, 20.341], [7.719, 2.652, 22.353], [8.867, 0.906, 21.919], [4.905, 6.15, 22.301], [-0.441, 1.034, 18.118], [-0.391, 4.407, 20.328], [4.664, 1.016, 18.194], [7.023, 10.29, 14.605], [8.962, 2.934, 17.826], [-0.338, 2.658, 22.286], [2.123, 2.517, 16.799], [0.598, 1.156, 16.472], [3.608, 4.406, 21.922], [4.904, 9.654, 22.291], [2.645, 4.649, 13.896], [2.922, 3.093, 15.156], [2.143, 0.906, 20.524], [8.284, 0.506, 17.318], [3.608, 7.905, 21.922], [3.064, 0.587, 17.2], [2.8, 7.956, 17.352], [6.965, 9.583, 16.645], [2.139, 4.411, 20.526], [-0.34, 6.156, 22.286], [6.755, 8.412, 13.499], [-0.386, 0.912, 20.328], [3.609, 0.905, 21.92], [7.876, 8.021, 15.221], [0.832, 2.618, 18.722], [7.391, 0.905, 20.533], [7.422, 6.365, 16.916], [2.462, 2.657, 22.337], [2.462, 6.159, 22.341], [4.771, 8.205, 13.849], [0.918, 6.281, 18.61], [1.731, 9.547, 16.222], [1.945, 2.841, 12.491], [7.874, 2.306, 14.968], [8.922, 5.713, 15.809], [9.527, 7.197, 15.086], [-0.169, 3.344, 11.977], [2.149, 6.167, 17.016]]}, "run_times": ["melt and quench of 2 cells with the learned potential PET-MAD, 64 runs (153 atoms): 3,004 to 7,152 s each on 4 vCPUs (AMD EPYC).", "r²SCAN relaxation, 128 runs (153 atoms): 80 to 699 s each on 16 vCPUs (AMD EPYC, Intel Xeon).", "HSE06 single point, 4 runs (153 atoms): 375 to 753 s each on 16 vCPUs (AMD EPYC, Intel Xeon)."]}